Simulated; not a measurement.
{"formula": "Li5BS4", "space_group": "Pmmn", "property": "spin–orbit splittings at the band edges", "method": {"name": "r²SCAN with spin–orbit coupling", "program": "dft", "known_error": "In our tests on 11 semiconductors with no atom heavier than tellurium, r²SCAN's split-off energies were typically 5% under the measured ones (in Carrier and Wei, arXiv:cond-mat/0403409), while its gaps are usually too narrow, and its spin splittings have had only one test against measurement (Sakano et al., arXiv:1205.3005)."}, "notes": ["The bands, and so the gap, were made self-consistent with spin–orbit coupling, with no atom moved.", "The crystal has an inversion, which with time reversal keeps every level twofold, so no band's spins are split.", "Coordinates of k are in the reciprocal axes of the conventional cell.", "The remaining notes are on the crystal's structure and ground state.", "The gap in r²SCAN is typically 20 to 30% too narrow, by our tests."], "structure": {"origin_choice": 2, "cell": {"a": 7.413, "b": 7.66, "c": 5.679}, "sites": [["Li", "2a", 0.25, 0.25, 0.1717], ["Li", "8g", 0.0112, 0.5454, 0.2572], ["B", "2b", 0.25, 0.75, 0.7727], ["S", "4e", 0.25, -0.0379, 0.9687], ["S", "4f", -0.0275, 0.25, 0.4157]], "relaxed_in": "r²SCAN", "starting_structure": "a guess, made by putting other elements into a known structure and scaling its cell"}, "values": {"r²SCAN_gap_without_the_coupling_eV": 3.66, "r²SCAN_gap_with_the_coupling_eV": 3.66, "valence_top_at": "Γ", "conduction_bottom_at": "near k = (0, 0, 0.21)", "valence_spin_splitting_meV": 0, "valence_spin_splitting_coefficient_α_eV_Å": 0, "conduction_spin_splitting_meV": 0, "conduction_spin_splitting_coefficient_α_eV_Å": 0}, "ground_state": {"method": "r²SCAN", "program": "dft", "energy_above_hull_meV_per_atom": 50, "magnetic_order": "none"}, "notes_on_the_results": {"notes": ["Without the coupling, neither edge is a threefold level that lies clear of the other bands, so no split-off energy is given."]}, "run_times": {"this_property": ["r²SCAN+SOC single point with band energies (20 atoms, 36 k-points, with a search for the band edges over many further k-points): 13 s on 16 vCPUs (Intel Xeon)."]}}